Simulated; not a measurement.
{"material": "amorphous Hf₀.₉Sc₀.₁O₁.₉₅ on GaP", "family": "amorphous insulators on silicon, germanium and other cubic channels", "design": {"channel": "GaP", "host": "Hf", "guest": "Sc", "share": 0.1, "nitrogen": 0}, "what": "one cell of amorphous Hf₀.₉Sc₀.₁O₁.₉₅", "formula": "Hf32Sc4O70", "method": "Quenched from the melt with the learned potential PET-MAD, which also gave the vibrations, and relaxed with its cell in r²SCAN (our DFT code). The gap with vibrations is from one snapshot, so its difference from the gap at rest is noisy. A gap is at Γ. It passes over one filled level for every 20 anions, and up to as many empty ones that are spread over fewer than ten atoms. The optical permittivity is from r²SCAN in VASP.", "check_against_measurements": {"summary": "This method failed its check, against internal photoemission from one group on 12 channels and photoemission from seven groups on silicon. Between channels, a change in the insulator's conduction edge over the channel's valence edge was 0.68 eV off (root mean square), where 0.5 was allowed and predicting no change gives 0.70. A change of insulator was 0.69 eV off for electrons, against 0.64, and 0.87 for holes, against 0.92. Without silica, both were about twice as far off as predicting no change. Against internal photoemission, the conduction edges of insulators other than silica lay 0.5 eV too low on silicon, on average, and 0.5 eV too high on germanium. Barriers for holes were 0.7 eV too high on average, and Al₂O₃'s and HfO₂'s on silicon 0.9 to 2.3 eV too high. Nine of the alloy channels weren't compared, SiGe among them. The channel's gap, which the barrier for electrons subtracts, is unchecked, as are the density, the permittivity and the bonds.", "properties": {}}, "caveats": ["By our own rule, a cell is partly crystallised if its cations' strongest Bragg peak is over half a perfect crystal's. Glassy ones have 0.15 to 0.4 of it, and some lie between.", "The hybrid's gaps of these glasses can miss those of real films by about 2 eV either way. Silica's is 9.9 eV against a measured 8.9 (Afanas'ev and Stesmans, 2000)."], "quench_ps": 14.1, "partly_crystallised": false, "density_g_cm3": 8.443, "optical_permittivity_zz": 4.125, "gap_ev": {"r2scan": 4.645, "hse06": 5.822, "dielectric_dependent_pbe0": 6.51, "dielectric_dependent_pbe0_with_vibrations": 5.916}, "cations": {"Hf": {"anions_around": 6.312, "median_bond_angstrom": 2.1}, "Sc": {"anions_around": 6.25, "median_bond_angstrom": 2.093}}, "largest_force_left_ev_angstrom": 0.312, "structure_from_learned_potential": {"lattice_angstrom": [[11.129, 0.0, 0.0], [0.0, 11.129, 0.0], [0.0, 0.0, 11.129]], "sites_fractional": [["Hf", 0.4414, 0.2151, 0.5669], ["Hf", 0.085, 0.6274, 0.5689], ["Hf", 0.1095, 0.3851, 0.2587], ["O", 0.3077, 0.8713, 0.4117], ["O", 0.5632, 0.9524, 0.8584], ["Sc", 0.1528, 0.1284, 0.0881], ["O", 0.4599, 0.0119, 0.578], ["Hf", 0.9535, 0.3689, 0.7551], ["O", 0.6147, 0.7259, 0.7181], ["O", 0.574, 0.8122, 0.45], ["O", 0.7301, 0.5153, 0.8299], ["O", 0.8972, 0.8537, 0.1531], ["O", 0.5058, 0.538, 0.0696], ["Sc", 0.8558, 0.5734, 0.9743], ["O", 0.0259, 0.008, 0.9977], ["O", 0.8484, 0.7906, 0.6116], ["O", 0.1344, 0.7859, 0.2374], ["O", 0.1349, 0.7986, 0.6102], ["O", 0.1545, 0.0559, 0.6815], ["Hf", 0.4287, 0.7494, 0.3627], ["O", 0.0866, 0.3025, 0.0963], ["Hf", 0.8196, 0.4575, 0.2887], ["O", 0.3634, 0.8432, 0.702], ["O", 0.2684, 0.3314, 0.3158], ["O", 0.9698, 0.2448, 0.8946], ["Sc", 0.8861, 0.2749, 0.0509], ["Hf", 0.976, 0.7068, 0.2392], ["Hf", 0.4303, 0.1221, 0.1998], ["O", 0.9913, 0.5249, 0.2801], ["Hf", 0.9874, 0.9096, 0.5961], ["Hf", 0.282, 0.7182, 0.822], ["O", 0.9827, 0.92, 0.7745], ["O", 0.4107, 0.584, 0.7619], ["O", 0.984, 0.6641, 0.0597], ["O", 0.5607, 0.2492, 0.1823], ["O", 0.6407, 0.4366, 0.2693], ["Hf", 0.6066, 0.3949, 0.0863], ["O", 0.2639, 0.3646, 0.8955], ["O", 0.7856, 0.3208, 0.6967], ["Hf", 0.7721, 0.7414, 0.4458], ["Hf", 0.7944, 0.6522, 0.7173], ["O", 0.2025, 0.507, 0.1556], ["O", 0.7372, 0.1169, 0.3223], ["O", 0.9744, 0.1963, 0.6736], ["Hf", 0.6254, 0.2761, 0.3615], ["Hf", 0.7614, 0.9707, 0.1871], ["O", 0.8212, 0.068, 0.8187], ["Hf", 0.7786, 0.139, 0.6541], ["O", 0.3176, 0.2234, 0.0976], ["O", 0.4904, 0.3589, 0.4476], ["Hf", 0.0407, 0.0869, 0.83], ["O", 0.173, 0.5358, 0.448], ["O", 0.685, 0.9712, 0.6085], ["O", 0.4393, 0.7813, 0.1824], ["O", 0.1252, 0.3615, 0.6999], ["Hf", 0.5455, 0.8935, 0.6986], ["Hf", 0.6172, 0.0045, 0.4372], ["O", 0.4882, 0.133, 0.3757], ["O", 0.887, 0.0599, 0.5185], ["O", 0.1092, 0.9812, 0.4735], ["O", 0.6206, 0.1709, 0.7726], ["O", 0.4028, 0.7701, 0.9586], ["O", 0.7914, 0.4527, 0.0983], ["Hf", 0.3383, 0.4615, 0.4093], ["O", 0.1958, 0.5856, 0.7071], ["Hf", 0.2739, 0.9551, 0.5783], ["Hf", 0.9165, 0.1707, 0.3683], ["O", 0.9793, 0.4697, 0.9083], ["O", 0.4222, 0.619, 0.5033], ["O", 0.4729, 0.0713, 0.0206], ["O", 0.7599, 0.8993, 0.361], ["O", 0.5051, 0.3355, 0.9355], ["Hf", 0.6874, 0.0855, 0.9278], ["O", 0.8551, 0.727, 0.8707], ["Hf", 0.5081, 0.8922, 0.0425], ["Hf", 0.3646, 0.2119, 0.9208], ["O", 0.2049, 0.1209, 0.9139], ["Hf", 0.1566, 0.9434, 0.3067], ["O", 0.7187, 0.2827, 0.9632], ["Hf", 0.3601, 0.6258, 0.1004], ["O", 0.8008, 0.1109, 0.0799], ["O", 0.055, 0.2727, 0.4318], ["O", 0.1417, 0.7945, 0.8996], ["Hf", 0.9844, 0.8329, 0.9584], ["O", 0.7942, 0.6444, 0.2969], ["O", 0.0289, 0.0732, 0.2582], ["Hf", 0.3048, 0.4311, 0.7348], ["O", 0.7947, 0.3299, 0.4179], ["O", 0.3699, 0.2264, 0.7361], ["O", 0.687, 0.9109, 0.0317], ["O", 0.2713, 0.023, 0.1972], ["O", 0.9415, 0.5487, 0.6591], ["O", 0.3809, 0.5898, 0.285], ["O", 0.9667, 0.7397, 0.4319], ["Hf", 0.6366, 0.3497, 0.8033], ["O", 0.2589, 0.5913, 0.9521], ["O", 0.563, 0.9772, 0.2188], ["Hf", 0.5353, 0.5828, 0.631], ["O", 0.2987, 0.3555, 0.5646], ["O", 0.2872, 0.1321, 0.5095], ["O", 0.9166, 0.303, 0.2337], ["Sc", 0.1461, 0.4591, 0.9929], ["O", 0.7064, 0.599, 0.5511], ["O", 0.5182, 0.405, 0.6756], ["Hf", 0.1452, 0.2239, 0.5799], ["O", 0.6347, 0.1805, 0.5313]]}, "structure_after_r2scan": {"lattice_angstrom": [[10.907, -0.253, -0.08], [-0.253, 11.562, 0.78], [-0.08, 0.78, 10.993]], "sites_fractional": [["Hf", 0.4559, 0.2006, 0.6059], ["Hf", 0.0913, 0.6587, 0.5975], ["Hf", 0.1126, 0.368, 0.2492], ["O", 0.2681, 0.8889, 0.4265], ["O", 0.5907, 0.9582, 0.8666], ["Sc", 0.1422, 0.1309, 0.0765], ["O", 0.4348, 0.0307, 0.6531], ["Hf", 0.9614, 0.3903, 0.7498], ["O", 0.6181, 0.7311, 0.7132], ["O", 0.4834, 0.7897, 0.4722], ["O", 0.7283, 0.5301, 0.8431], ["O", 0.9436, 0.8437, 0.262], ["O", 0.5374, 0.5269, 0.1096], ["Sc", 0.8645, 0.5751, 0.9777], ["O", 0.0185, 0.9906, 0.0015], ["O", 0.8738, 0.7919, 0.5773], ["O", 0.1749, 0.7619, 0.2586], ["O", 0.1236, 0.8239, 0.6303], ["O", 0.13, 0.0593, 0.67], ["Hf", 0.3382, 0.721, 0.3645], ["O", 0.0966, 0.3021, 0.0864], ["Hf", 0.836, 0.4255, 0.3018], ["O", 0.3588, 0.8385, 0.7024], ["O", 0.2884, 0.3454, 0.2683], ["O", 0.9782, 0.2486, 0.8923], ["Sc", 0.8949, 0.2899, 0.0432], ["Hf", 0.0315, 0.6433, 0.2436], ["Hf", 0.419, 0.1036, 0.1992], ["O", 0.0167, 0.476, 0.3456], ["Hf", 0.9761, 0.931, 0.612], ["Hf", 0.296, 0.7096, 0.8338], ["O", 0.9513, 0.9395, 0.788], ["O", 0.3984, 0.6103, 0.7248], ["O", 0.9491, 0.6989, 0.0767], ["O", 0.5592, 0.2279, 0.185], ["O", 0.6572, 0.3864, 0.2834], ["Hf", 0.6159, 0.3807, 0.0903], ["O", 0.268, 0.3818, 0.8721], ["O", 0.7844, 0.3509, 0.6978], ["Hf", 0.827, 0.7235, 0.4085], ["Hf", 0.7895, 0.6635, 0.7097], ["O", 0.0915, 0.5211, 0.1325], ["O", 0.757, 0.08, 0.3221], ["O", 0.9869, 0.2304, 0.6681], ["Hf", 0.633, 0.2198, 0.3703], ["Hf", 0.8242, 0.977, 0.1947], ["O", 0.8048, 0.1072, 0.8049], ["Hf", 0.7951, 0.1925, 0.6335], ["O", 0.3157, 0.2122, 0.0788], ["O", 0.4964, 0.3046, 0.4426], ["Hf", 0.0248, 0.0994, 0.8274], ["O", 0.2455, 0.6331, 0.5158], ["O", 0.6438, 0.9405, 0.5723], ["O", 0.4406, 0.7683, 0.194], ["O", 0.1198, 0.4063, 0.6572], ["Hf", 0.5427, 0.8924, 0.7173], ["Hf", 0.5868, 0.9318, 0.4041], ["O", 0.4947, 0.0866, 0.3803], ["O", 0.877, 0.071, 0.5498], ["O", 0.0574, 0.9964, 0.4481], ["O", 0.5598, 0.2111, 0.7884], ["O", 0.4361, 0.7677, 0.9563], ["O", 0.8008, 0.4437, 0.106], ["Hf", 0.3882, 0.4333, 0.3779], ["O", 0.1722, 0.5878, 0.7669], ["Hf", 0.2674, 0.9672, 0.5842], ["Hf", 0.9382, 0.1435, 0.3784], ["O", 0.97, 0.4607, 0.9148], ["O", 0.4669, 0.5848, 0.4269], ["O", 0.4811, 0.077, 0.0115], ["O", 0.7232, 0.8529, 0.3294], ["O", 0.5017, 0.3634, 0.9385], ["Hf", 0.6786, 0.1076, 0.9321], ["O", 0.8828, 0.721, 0.8486], ["Hf", 0.5192, 0.8972, 0.0536], ["Hf", 0.3673, 0.2306, 0.9058], ["O", 0.1961, 0.1339, 0.8984], ["Hf", 0.1193, 0.9204, 0.3051], ["O", 0.717, 0.2959, 0.9573], ["Hf", 0.404, 0.6294, 0.1065], ["O", 0.8103, 0.1231, 0.0671], ["O", 0.083, 0.2485, 0.4182], ["O", 0.1607, 0.7948, 0.9002], ["Hf", 0.9999, 0.8302, 0.9423], ["O", 0.8334, 0.605, 0.2918], ["O", 0.9993, 0.069, 0.2283], ["Hf", 0.2973, 0.4605, 0.698], ["O", 0.8146, 0.279, 0.4397], ["O", 0.3265, 0.2619, 0.7136], ["O", 0.7002, 0.927, 0.068], ["O", 0.2407, 0.0207, 0.1997], ["O", 0.9338, 0.562, 0.6686], ["O", 0.3087, 0.5769, 0.2632], ["O", 0.0077, 0.6843, 0.4304], ["Hf", 0.6277, 0.3828, 0.798], ["O", 0.2864, 0.5826, 0.9841], ["O", 0.5159, 0.9612, 0.2194], ["Hf", 0.5275, 0.6312, 0.5869], ["O", 0.2874, 0.3937, 0.5202], ["O", 0.2942, 0.1474, 0.5186], ["O", 0.9237, 0.2905, 0.2369], ["Sc", 0.1525, 0.4628, 0.97], ["O", 0.7101, 0.6276, 0.5374], ["O", 0.5123, 0.4489, 0.6617], ["Hf", 0.1641, 0.2456, 0.5836], ["O", 0.6334, 0.1683, 0.5602]]}, "run_times": ["r²SCAN and HSE06 on the channel's crystal in our DFT code (8 atoms): 15 s on 16 vCPUs (AMD EPYC).", "melt, quench and vibrations of the glass with PET-MAD, 6 runs (106 atoms): 2,211 to 2,326 s each on 4 vCPUs (AMD EPYC).", "r²SCAN relaxation of the glass in our DFT code, 6 runs (106 atoms): 157 to 809 s each on 16 vCPUs (AMD EPYC, Intel Xeon).", "levels of the glass in our DFT code, once with HSE06 and twice with dielectric-dependent PBE0, 6 runs (106 atoms): 526 to 819 s each on 16 vCPUs (AMD EPYC, Intel Xeon).", "melt and quench of the insulator on the channel with PET-MAD, 10 runs (218 atoms): 744 to 1,340 s each on 16 vCPUs (AMD EPYC, Intel Xeon).", "r²SCAN relaxation of the stack in our DFT code, 10 runs (218 atoms): 202 to 871 s each on 16 vCPUs (AMD EPYC, Intel Xeon)."]}